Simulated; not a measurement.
{"formula": "LaCoAl2", "space_group": "Cmcm", "property": "plasma frequency and Fermi velocity", "method": {"name": "r²SCAN", "program": "The DFT code and BoltzTraP2 26.3.1", "known_error": "In our tests on 28 metals, its plasma frequencies missed the measured ones by 13% in the median and were mostly too high, most of all in the magnets Fe and FeSn, at 1.7 and 2.6 times the measured."}, "notes": ["BoltzTraP2 interpolated the bands from 1576 irreducible k-points. The sums over the Fermi surface are at 300 K, without spin–orbit coupling. The plasma frequency is Drude's, unscreened. All electrons are taken to have one mean free path λ, which isn't calculated. Correlations that make electrons heavier are left out.", "The remaining notes are on the crystal's structure and ground state.", "r²SCAN puts the magnetic metals Cr, Fe and Co too low in energy beside many of their compounds, so one that has been made can seem unstable, most of all where that element is among its competing phases."], "structure": {"cell": {"a": 4.217, "b": 10.159, "c": 7.096}, "sites": [["La", "4c", 0, 0.0427, 0.25], ["Co", "4c", 0, 0.7997, 0.25], ["Al", "8f", 0, 0.3239, 0.0568]], "relaxed_in": "r²SCAN", "starting_structure": "a calculated one from the Alexandria database"}, "values": {"plasma_frequency_eV": 3.35, "rms_fermi_velocity_1e5_m_per_s": 4.38, "resistivity_times_mean_free_path_1e-16_ohm_m2": 20.2, "lowest_plasma_frequency_eV": 3.1, "highest_plasma_frequency_eV": 3.51, "resistivity_times_mean_free_path_along_best_axis_1e-16_ohm_m2": 18.3, "resistivity_times_mean_free_path_along_worst_axis_1e-16_ohm_m2": 23.3}, "ground_state": {"method": "r²SCAN", "program": "dft", "energy_above_hull_meV_per_atom": 63, "magnetic_order": "none"}, "notes_on_the_results": {"notes": ["The plasma frequency is 3.51 eV along a, 3.42 along b and 3.10 along c, with a root mean square of 3.35. On their own k-mesh, these sums have 0.43 states per eV and atom at the Fermi level.", "The resistivity times λ is 18.3 × 10⁻¹⁶ Ω m² along b, 19.6 along a and 23.3 along c, with a harmonic mean of 20.2."]}, "run_times": {"this_property": ["r²SCAN single point with band energies (8 atoms, 288 k-points, bands at 102 k-points): 32 s on 4 vCPUs (Intel Xeon).", "r²SCAN single point with band energies, 6 runs (8 atoms, 288 k-points): from 11 s (bands at 228 k-points) to 29 s (bands at 1,576 k-points) on 16 vCPUs (Intel Xeon), summing to 1.8 min.", "BoltzTraP2, band interpolation and Boltzmann transport, 4 runs (8 atoms, 4 bands): from 3 s (102 irreducible k-points) to 13 s (1,576 irreducible k-points) on 4 vCPUs (AMD EPYC), summing to 23 s.", "Together these used 33 vCPU-minutes."]}}